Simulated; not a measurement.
{"formula": "Ga2O3", "space_group": "C2/m", "property": "point defect", "of": {"defect": "interstitial O"}, "method": {"name": "DD-RSH-CAM supercell at one k-point, with the atoms relaxed from where r²SCAN left them after a search in PBEsol, and corrected for its size, with r²SCAN's changes of energy in a larger supercell of 160 atoms", "program": "VASP 6.6.1, with our DFT code for the band gap and the permittivities, and pydefect 0.10.1 for the correction", "known_error": "This sort of defect wasn't checked systematically, but donors' levels deeper than 0.1 eV were 0.4 eV from measured ones on average, and anion vacancies' 0.2 eV; those tests had no larger supercell and no relaxation in the hybrid."}, "notes": ["Charges from +4 to −2 were calculated, in a supercell of 80 atoms whose images lie 9.5 Å apart. There, at one mean-value k-point, away from Γ, VASP relaxed 53 defect structures with PBEsol, and then, with r²SCAN, the best at each charge that the defect held. A relaxation stops, often at its first step in the second functional, once it is predicted to gain under 4 meV more in the first or 8 meV in the second, and that gain is counted. One that runs out of steps may have up to 50 meV left. The size correction (after Kumagai and Oba) uses a static permittivity of 10.0 to 12.4 by axis.", "Each charge's spin was chosen in PBEsol, at a k-point that splits degenerate levels, so a higher one may be the true one. Only its likeliest places were calculated, so a lower one may have been missed. Only the nearest neighbours are listed, so longer bonds may be left out.", "The remaining notes are on the crystal's structure and ground state.", "The gap in r²SCAN is typically 20 to 30% too narrow, by our tests."], "structure": {"cell": {"a": 12.255, "b": 3.039, "c": 5.808, "beta": 103.81}, "sites": [["Ga", "4i", 0.0905, 0, 0.2948], ["Ga", "4i", 0.3413, 0, 0.1855], ["O", "4i", 0.1642, 0, 0.6092], ["O", "4i", 0.1733, 0, 0.0635], ["O", "4i", 0.4963, 0, 0.7562]], "relaxed_in": "r²SCAN", "starting_structure": "a measured one from the Crystallography Open Database"}, "values": {"host_band_gap_eV": 5.73, "stable_charges": [3, 2, 1, 0, -1, -2], "transition_levels": [{"charges": "+3/+2", "above_valence_band_eV": 1.36, "below_conduction_band_eV": 4.37}, {"charges": "+2/+1", "above_valence_band_eV": 1.41, "below_conduction_band_eV": 4.32}, {"charges": "+1/0", "above_valence_band_eV": 2.33, "below_conduction_band_eV": 3.4}, {"charges": "0/-1", "above_valence_band_eV": 4.56, "below_conduction_band_eV": 1.16}, {"charges": "-1/-2", "above_valence_band_eV": 4.6, "below_conduction_band_eV": 1.13}], "capture_of_a_carrier": {"charge_before": 1, "captures": "electron", "zero_phonon_line_eV": 3.4, "relaxation_energy_eV": 2.17, "mean_phonon_energy_meV": 71, "huang_rhys_factor": 30.5, "classical_barrier_to_nonradiative_capture_eV": 0.17, "emission_peak_if_radiative_eV": 1.23, "emission_width_at_300_K_eV": 0.99}}, "ground_state": {"method": "r²SCAN", "program": "our DFT code", "energy_above_hull_meV_per_atom": 0, "magnetic_order": "none"}, "notes_on_the_results": {"notes": ["VASP then relaxed the perfect cell and seven of the defect's structures in DD-RSH-CAM, on the same lattice. The perfect cell's atoms moved by up to 0.05 Å, which gained 0.13 eV, and the defect's structures were given the same moves beforehand. The valence-band top is the perfect cell's highest level, moved by r²SCAN's step from its k-point to the true top. The gap of 5.73 eV is DD-RSH-CAM's by our DFT code on r²SCAN's structure, plus the 0.06 eV by which relaxing widened it at the cell's k-point. DD-RSH-CAM's share of exact exchange falls from 100% at short range to 26% at long range, which is the inverse of the crystal's electronic permittivity, and is half way between at 0.3 Å.", "With r²SCAN, VASP also relaxed the states that are stable or nearly so in a larger supercell, of 160 atoms whose images lie 12.2 Å apart, and corrected them likewise. That changed their energies by +0.11 eV at +3, +0.09 eV at +2, −0.01 eV at +1, −0.03 eV at 0, −0.03 eV at −1 and +0.09 eV at −2. DD-RSH-CAM wasn't run in that cell, and its energies at those charges are given the same changes.", "As the Fermi level rises through the gap, the defect's charge goes from +3 to +2, then +1, then 0, then −1, then −2. (+3/+2) lies 1.36 eV above the valence-band top and 4.37 eV below the conduction-band bottom. (+2/+1) lies 1.41 eV above the valence-band top and 4.32 eV below the conduction-band bottom. (+1/0) lies 2.33 eV above the valence-band top and 3.40 eV below the conduction-band bottom. (0/−1) lies 4.56 eV above the valence-band top and 1.16 eV below the conduction-band bottom. (−1/−2) lies 4.60 eV above the valence-band top and 1.13 eV below the conduction-band bottom.", "Counting from the valence-band top, the study from r²SCAN's energies, in HSE06's gap of 4.2 eV, has (+3/+1) at 0.32 eV; (+1/0) at 1.36 eV; (0/−1) at 3.12 eV; (−1/−2) at 3.16 eV. That puts (+3/+1) 3.85 eV, (+1/0) 2.82 eV, (0/−1) 1.06 eV and (−1/−2) 1.02 eV below HSE06's conduction-band bottom.", "At a charge of −2, it has 3 Ga at 1.96 to 1.99 Å and 1 O at 2.35 Å, and one O atom has moved 0.9 Å away from it. At a charge of −1, with one unpaired electron and 65% of the atoms' spin on one O, it has 2 Ga at 1.99 Å and 2 O at 2.13 Å. At a charge of 0, it has 1 O at 1.41 Å. At a charge of +1, with one unpaired electron and 69% of the atoms' spin on one O, it has 1 O at 1.33 Å. At a charge of +2, it has 2 O at 1.39 Å.", "At a charge of +4 it can rearrange, but the best such structure that was found misses being stable by 0.49 eV where it comes nearest: it has 2 O at 1.22 to 1.30 Å, and one Ga atom has moved 1.1 Å away from it.", "The defect's own relaxation in DD-RSH-CAM gained 1.51 eV at +4, 0.65 eV at +3, 0.93 eV at +2, 0.30 eV at +1, 0.41 eV at 0, 0.11 eV at −1 and 0.19 eV at −2.", "At a charge of +1 the defect can capture an electron from the conduction-band bottom, which frees 3.40 eV. The atoms then move, by 3.7 amu^½ Å in mass-weighted distance, and give 2.17 eV to phonons, so the emission peaks at 1.23 eV. Of that relaxation, 0.39 eV is the correction for the cell's size, mostly for the ions' polarisation beyond it. The motion and its forces are only those within the cell. By the forces that set off that motion, the phonons' mean energy is 71 meV, and so the Huang–Rhys factor is 31. That makes the band 0.92 eV wide at half its height in the cold, and 0.99 eV at 300 K. The two states' parabolas cross 0.17 eV up, which is the classical barrier to capture without light. Any error in DD-RSH-CAM's gap passes into these energies. Stiff modes rule the phonons' mean energy, so the Huang–Rhys factor is a lower bound. This hybrid's light wasn't checked against measurement.", "The charges +2 and −1 are stable by 0.02 eV at most, which is within this method's error, so they may not all be stable. In the study in r²SCAN, the last hole at a charge of +3 and +2 is bound hardly more deeply, if at all, than one that traps itself in the perfect crystal, which gains 0.67 eV with its self-interaction avoided. So it may belong or pass to the host, and those charges may not be stable. In our tests on nine oxides of Zn, Cd or main-group metals, DD-RSH-CAM's gap was always wider than the measured one, by 0.7 eV on average. So this gap may be too wide, and levels may lie nearer one edge or both than is given."]}, "run_times": {"this_property": ["Our DFT code, r²SCAN DFPT permittivity and Born charges with their ground state (10 atoms, 96 k-points, further k-points of its own for the field's response): 20 s on 4 vCPUs (AMD EPYC 9R45).", "Our DFT code, RPA@r²SCAN dielectric matrix at one q-point with its ground state (10 atoms, 6 k-points, 943 empty bands, 150 eV screening cutoff): 6 s on 16 vCPUs (AMD EPYC).", "Our DFT code, DD-RSH-CAM single point (10 atoms, 72 k-points): 25 s on 16 vCPUs (AMD EPYC).", "Our DFT code, DD-RSH-CAM's screened stand-in single point with band energies (10 atoms, 72 k-points, bands at 5 k-points): 52 s on 16 vCPUs (AMD EPYC).", "Our DFT code, r²SCAN single point (10 atoms, 96 k-points): 14 s on 4 vCPUs (Intel Xeon).", "Our DFT code, HSE06 single point with band energies (10 atoms, 72 k-points, bands at 5 k-points): 32 s on 16 vCPUs (Intel Xeon).", "Our DFT code, r²SCAN single point with band energies (10 atoms, 200 k-points, bands at 4 k-points): 5 s on 4 vCPUs (Intel Xeon).", "Our DFT code, r²SCAN DFPT Γ-point phonons, permittivity and Born charges with their ground state (10 atoms, 96 k-points, further k-points of its own for the field's response): 20 s on 16 vCPUs (Intel Xeon).", "pydefect, finite-size charge corrections, 59 runs: 2 to 3 s each on 4 vCPUs, summing to 2.2 min.", "Its runs, timed or not, include those on the perfect crystal, and the semilocal search for the defect's structures."]}}